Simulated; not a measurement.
{"formula": "BaSrSi4O4N4", "space_group": "P1", "property": "effective masses", "method": {"name": "r²SCAN without spin–orbit coupling or phonons, as the bare bands' conductivity masses, averaged over each edge's carriers at 300 K", "program": "The DFT code and BoltzTraP2 26.3.1", "known_error": "We have no test on bands as narrow as its holes', whose masses depend strongly on the functional, and whose real carriers often hop as small polarons, while in our tests the electrons' masses of 12 semiconductors were 8% off HSE06's."}, "notes": ["A carrier's mass is the harmonic mean over directions.", "The distance to the next band is the least at one k-point, among the states within 0.1 eV of the edge.", "The remaining notes are on the crystal's structure and ground state.", "The gap in r²SCAN is typically 20 to 30% too narrow, by our tests."], "caution": "The crystal's structure or ground state is in some doubt; see the notes after the results.", "structure": {"cell": {"a": 7.283, "b": 7.281, "c": 7.294, "alpha": 80.98, "beta": 81.03, "gamma": 82.16}, "sites": [["Ba", "1a", 0, 0, 0], ["Ba", "1a", 0.0081, 0.526, 0.8889], ["Sr", "1a", 0.4782, 0.4914, 1.0126], ["Sr", "1a", 0.5345, 1.0339, 0.8734], ["Si", "1a", 0.0693, 0.6303, 0.3527], ["Si", "1a", 0.1617, 0.2331, 0.3441], ["Si", "1a", 0.2897, 0.8587, 0.5498], ["Si", "1a", 0.3885, 0.4518, 0.5448], ["Si", "1a", 0.5637, 1.132, 0.3441], ["Si", "1a", 0.66, 0.7304, 0.3351], ["Si", "1a", 0.7842, 0.3558, 0.5467], ["Si", "1a", 0.8862, 0.9523, 0.5334], ["O", "1a", 0.1688, 0.6596, 0.139], ["O", "1a", 0.1863, 0.2227, 0.1225], ["O", "1a", 0.3134, 0.8455, 0.7685], ["O", "1a", 0.3607, 0.3574, 0.7606], ["O", "1a", 0.6469, 0.1699, 0.1257], ["O", "1a", 0.6762, 0.7088, 0.1154], ["O", "1a", 0.7935, 0.3254, 0.7691], ["O", "1a", 0.8452, 0.8632, 0.7496], ["N", "1a", -0.0079, 0.4109, 0.4105], ["N", "1a", 0.1082, 1.0255, 0.4835], ["N", "1a", 0.2238, 0.6466, 0.5089], ["N", "1a", 0.371, 0.2941, 0.3934], ["N", "1a", 0.4919, 0.91, 0.4003], ["N", "1a", 0.6081, 0.5276, 0.4828], ["N", "1a", 0.7266, 0.1476, 0.4898], ["N", "1a", 0.8725, 0.7932, 0.3818]], "relaxed_in": "r²SCAN", "starting_structure": "a calculated one from the Materials Project"}, "values": {"electron_mass_mₑ": 1.3, "electron_masses_by_direction_mₑ": {"at 5° from b": 0.79, "at 12° from the normal to the bc plane": 1.7, "at 3° from the normal to the ab plane": 2.3}, "electron_density_of_states_mass_mₑ": 1.4, "effective_density_of_conduction_states_at_300_K_per_cm3": 4.3e+19, "conduction_bottom_at": "Γ", "distance_to_the_next_conduction_band_eV": 0.03, "hole_mass_mₑ": 3.5, "hole_masses_by_direction_mₑ": {"at 4° from [110]": 2.0, "along [1−10]": 3.4, "at 4° from the normal to the ab plane": 15}, "hole_density_of_states_mass_mₑ": 4.1, "effective_density_of_valence_states_at_300_K_per_cm3": 2.1e+20, "valence_top_at": "Γ", "distance_to_the_next_valence_band_eV": 0.3}, "ground_state": {"method": "r²SCAN", "program": "dft", "energy_above_hull_meV_per_atom": 2, "magnetic_order": "none"}, "notes_on_the_results": {"notes": ["The remaining notes are on the crystal's structure and ground state.", "The crystal's relaxation moved far from the starting structure."]}, "run_times": {"this_property": ["r²SCAN single point with band energies, 5 runs (28 atoms, 36 k-points): from 32 s (bands at 85 k-points) to 58 s (bands at 320 k-points) on 16 vCPUs (AMD EPYC), summing to 3.8 min.", "BoltzTraP2, band interpolation and Boltzmann transport (28 atoms, 5 bands, 605 irreducible k-points): 10 s on 4 vCPUs (AMD EPYC).", "Together these used 62 vCPU-minutes."]}}